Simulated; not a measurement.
{"formula": "Fe3ZnC", "space_group": "R-3m", "property": "band gap", "method": {"name": "HSE06, without phonons or spin–orbit coupling", "program": "dft", "known_error": "In our tests HSE06 closed several narrow gaps, of up to 0.3 eV, and an optical one of 0.75 eV. A zero can also be false where the real crystal has a lower symmetry."}, "notes": ["The remaining notes are on the crystal's structure and ground state.", "r²SCAN puts the magnetic metals Cr, Fe and Co too low in energy beside many of their compounds, so one that has been made can seem unstable, most of all where that element is among its competing phases.", "r²SCAN can give a metal moments that are too large, or that the real one lacks, and can choose the wrong order."], "structure": {"cell": {"a": 5.298, "c": 6.99}, "sites": [["Fe", "9d", 0.5, 0, 0.5], ["Zn", "3b", 0, 0, 0.5], ["C", "3a", 0, 0, 0]], "relaxed_in": "r²SCAN", "starting_structure": "a calculated one from the Materials Project"}, "values": {"band_gap_eV": 0.0}, "ground_state": {"method": "r²SCAN", "program": "dft", "energy_above_hull_meV_per_atom": 97, "band_gap_eV": 0.0, "magnetic_order": "antiferromagnetic"}, "notes_on_the_results": {"notes": ["The remaining notes are on the crystal's structure and ground state.", "The crystal's relaxation began in space group Pm-3m with 5 atoms in the primitive cell, and didn't keep that symmetry."]}, "run_times": {"this_property": ["HSE06 single point with band energies (10 atoms, 5×5×5 k-mesh, bands at 7 k-points, spin-polarised): 2.2 min on 16 vCPUs (AMD EPYC).", "HSE06 single point, with its SCF unconverged, 2 runs (10 atoms, 5×5×5 k-mesh, spin-polarised): 33 to 66 s each on 16 vCPUs (AMD EPYC).", "Together these used 61 vCPU-minutes."]}}